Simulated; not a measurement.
{"formula": "Sc6Rh5", "space_group": "Immm", "property": "relaxed structure and formation energy", "method": {"name": "r²SCAN", "program": "dft", "known_error": "On alloys and other crystals with few anions or none in our tests, it missed measured formation enthalpies by 0.05 eV per atom and volumes by 1.5% on average. Its competing phases and elements may have used any of our builds. Put on one zero, their energies agreed within 0.13 meV per atom in nine of ten, but about one magnetic run in fifty ended in another state."}, "notes": ["A learned potential took the relaxation's first steps, and DFT finished it. No distortion of lower symmetry was looked for, except any that an order of spins or orbitals brings, so the crystal may be unstable against one.", "The hull is built from a list of measured and predicted phases of these elements, in the same method. Most of those were relaxed by a learned potential and then loosely by DFT, which in a few left the potential's cell as it was.", "In our tests the cohesive energies of 22 transition metals missed by 0.4 eV per atom on average, and a compound carries its elements' errors in proportion.", "The states at the Fermi level are averaged over about 0.1 eV.", "A label such as Sc1 counts that element's sites, in the structure's order.", "The formation energy is relative to hcp Sc (ferromagnetic in r²SCAN, unlike the real metal; the moments lower that metal by about 40 meV per Sc atom) and fcc Rh.", "Our list of phases has no other structure of this formula, so none was compared."], "structure": {"cell": {"a": 4.543, "b": 6.318, "c": 13.675}, "sites": [["Sc", "4g", 0, 0.2549, 0], ["Sc", "8l", 0, 0.2464, 0.3348], ["Rh", "2b", 0, 0.5, 0.5], ["Rh", "4i", 0, 0, 0.1642], ["Rh", "4j", 0.5, 0, 0.329]], "relaxed_in": "r²SCAN", "before_relaxation": {"source": "a calculated one from the Alexandria database", "space_group": "Immm", "cell": {"a": 4.575, "b": 6.328, "c": 13.761}, "sites": [["Sc", "4g", 0, 0.2552, 0], ["Sc", "8l", 0, 0.2463, 0.3352], ["Rh", "2b", 0, 0.5, 0.5], ["Rh", "4i", 0, 0, 0.1642], ["Rh", "4j", 0.5, 0, 0.3291]]}}, "values": {"formation_energy_eV_per_atom": -0.953, "energy_above_hull_meV_per_atom": 30, "cohesive_energy_eV_per_atom": 5.62, "band_gap_eV": 0.0, "states_at_fermi_level_per_eV_per_atom": 0.48, "unenhanced_sommerfeld_coefficient_mJ_per_K2_per_mol_of_atoms": 1.12, "density_g_per_cm3": 6.64, "volume_Å3_per_atom": 17.84, "magnetic_order": "none", "dimensions_of_bonding": 3, "is_polar": false, "nearest_neighbours_Å": {"Sc–Rh": 2.75}, "neighbours": {"Sc1": "6 Rh (2 at 2.76, 2 at 2.78 and 2 at 2.80 Å) and 6 Sc (1 at 3.10, 4 at 3.20 and 1 at 3.22 Å)", "Sc2": "7 Rh at 2.75 to 2.80 Å and 6 Sc (1 at 3.11, 3 at 3.20 and 2 at 3.25 Å)", "Rh1": "8 Sc (4 at 2.77 and 4 at 2.78 Å) and 4 Rh at 3.19 Å [distorted cuboctahedron]", "Rh2": "8 Sc (2 at 2.76, 4 at 2.78 and 2 at 2.80 Å) and 6 Rh (2 at 3.16, 2 at 3.19 and 2 at 3.20 Å)", "Rh3": "8 Sc (6 at 2.75 and 2 at 2.80 Å) and 4 Rh (2 at 3.16 and 2 at 3.20 Å) [distorted anticuboctahedron]"}, "lowest_mixture_of_other_formulas": [{"formula": "ScRh", "space_group": "Pm-3m", "share_of_atoms": 0.805, "formation_energy_eV_per_atom": -1.075, "structure_is_from": "the Materials Project"}, {"formula": "Sc11Rh4", "space_group": "Fm-3m", "share_of_atoms": 0.195, "formation_energy_eV_per_atom": -0.601, "structure_is_by_analogy": true}], "energy_above_that_mixture_meV_per_atom": 30}, "notes_on_the_results": {"notes": ["The relaxed crystal is itself among the listed phases, one from Alexandria.", "No lower state came from starting with parallel spins."]}, "run_times": {"relaxation_and_ground_state": ["The learned potential PET-MAD, first guess at the structure, which DFT may not use (11 atoms): 11 s on 4 vCPUs (AMD EPYC).", "r²SCAN single point, 5 runs (11 atoms): from 12 s (200 k-points, light settings) to 26 s (480 k-points) on 4 vCPUs (AMD EPYC), summing to 98 s.", "r²SCAN relaxation (11 atoms, 192 k-points, 4 steps): 10 s on 16 vCPUs (AMD EPYC).", "r²SCAN single point with band energies (11 atoms, 240 k-points, bands at 220 k-points): 15 s on 16 vCPUs (AMD EPYC).", "Together these used 14 vCPU-minutes."]}}